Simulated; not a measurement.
{"formula": "Rb2NpW3O12", "space_group": "R-3m", "property": "band gap", "method": {"name": "HSE06, without phonons or spin–orbit coupling", "program": "dft", "known_error": "We have no test on such magnets, and in our tests on four magnetic dioxides of actinides HSE06 missed the measured gap by 0.3 eV on average."}, "notes": ["Whether the gap is direct is judged in the zone of the magnetic cell, which is twice as large as the crystal's primitive cell and folds its bands.", "Spin–orbit coupling, which is left out, splits a partly filled f shell, and may change this gap markedly.", "The remaining notes are on the crystal's structure and ground state.", "A partly filled 5f shell has several states in r²SCAN, and a calculation can end in one that is up to 0.1 eV per atom above the lowest, with another gap and another ranking of the magnetic orders.", "The ground state's moments on neptunium are the spins alone, without the orbital moments that spin–orbit coupling brings. The real moments on neptunium, and their order, may be quite different, or they may vanish.", "r²SCAN puts the filled 5f levels of neptunium too high and the empty ones too low, so the real gap may be much wider than r²SCAN's, as it was by 1.5 to 2 eV in our tests of three dioxides.", "r²SCAN can choose the wrong magnetic order, or give one to a crystal that really has none."], "caution": "The crystal's structure or ground state is in some doubt; see the notes after the results.", "structure": {"cell": {"a": 7.362, "c": 18.727}, "sites": [["Rb", "6c", 0, 0, 0.3719], ["Np", "3a", 0, 0, 0], ["W", "9d", 0.5, 0, 0.5], ["O", "18h", 0.122, 0.878, 0.1785], ["O", "18h", 0.143, 0.857, 0.9329]], "relaxed_in": "r²SCAN", "starting_structure": "a calculated one from the Alexandria database"}, "values": {"band_gap_eV": 2.28, "gap_type": "indirect", "least_direct_gap_eV": 2.36, "band_gap_with_spin_orbit_eV": null}, "ground_state": {"method": "r²SCAN", "program": "dft", "energy_above_hull_meV_per_atom": 54, "band_gap_eV": 0.68, "band_gap_with_spin_orbit_eV": 0.55, "magnetic_order": "antiferromagnetic"}, "notes_on_the_results": {"notes": ["HSE06 with spin–orbit coupling isn't set up here for magnets. The change that the coupling makes in r²SCAN would leave a gap of 2.15 eV, but what it does to this partly filled shell there needn't hold in HSE06.", "The remaining notes are on the crystal's structure and ground state.", "In its magnetic order, a distortion shifts atoms by up to 0.01 Å, which is averaged out in the structure that is given.", "The ground state's band edges weren't searched for again with spin–orbit coupling, so its gap with that may be too wide."]}, "run_times": {"this_property": ["HSE06 single point with band energies, with its SCF unconverged, 2 runs (36 atoms, 18 k-points, bands at 7 k-points, spin-polarised): 3.0 to 4.2 min each on 32 vCPUs (Intel Xeon).", "PBEsol+U single point, 2 runs (36 atoms, 4 k-points, spin-polarised): 46 s to 2.0 min each on 4 vCPUs (Intel Xeon).", "PBEsol+U search for the lowest filling of the orbitals (36 atoms, 4 k-points, spin-polarised, light settings): 6.8 min on 4 vCPUs (Intel Xeon).", "HSE06 single point with band energies (36 atoms, 18 k-points, bands at 7 k-points, spin-polarised): 12 min on 32 vCPUs (Intel Xeon).", "Together these used 11 vCPU-hours."]}}